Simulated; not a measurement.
{"material": "amorphous SiO₂/largely crystalline HfO₂ with an oxide layer of 75% Li and 25% Mo", "family": "dipole layers between amorphous silica and largely crystalline hafnia", "design": {"dopant": "Mo", "codopant": "Li", "share": 75}, "added_cations_1e14_per_cm2": {"Li": 5.44, "Mo": 1.81}, "method": "Learned potentials made this structure. NEP89 quenched the two films, and PET-MAD relaxed them, and then, with every mass set to 25 u, melted the middle of the stack at 5000 K, held it at 3200 K for 4.5 ps, cooled it to 1400 K in 9 ps and then to 100 K, and relaxed it. r²SCAN at 500 eV (PAW, Γ point, dipole correction) then relaxed it for up to 12 steps, towards 0.12 eV/Å. Atoms tagged 0 stayed where the potentials put them, and those tagged 2 moved as one body. The undoped stacks' and crystalline oxides' values were calculated beforehand in the DFT code, with the same PAW files. A threshold shift is the vacuum step of a blank, which is the same stack with a layer of HfO₂, less this stack's.", "check_against_measurements": "This method missed its check: for six elements, differences between mean shifts were 0.32 V off, where 0.25 was allowed and predicting no change gives 0.44. That supports a large change's direction, and not its size. The other quantities are unchecked. No measured shift was compared for Li. No measured shift was compared for Mo.", "limits": "There is no silicon channel, gate metal or fixed charge, and the layer was put at the interface by hand. The potentials have no explicit long-range electrostatics. PET-MAD's energies favour large dipoles more than r²SCAN's do, so it probably exaggerates differences between layers. The slab's free faces can set its gap. The melt's height is fixed by an assumed volume for each oxide, which the added thickness mostly repeats.", "note": "This is one small glass. Its step scatters from glass to glass by 0.6 to 1.2 V, depending on the layer, so only the mean of many is a prediction. A state's shares are as the DFT code divides it among the atoms, and another division would give other shares.", "zero_of_the_shifts": "The blank only adds HfO₂ to HfO₂, which should shift nothing, yet its vacuum step lies 0.26 ± 0.05 V from that of the stack with no layer, for an unknown cause. So the zero of these shifts is unsure by about that much, and those from the blank were mostly more negative than the measured ones.", "threshold_shift_of_all_cells_V": {"mean": -0.818, "standard_error": 0.082, "cells": 128, "mean_from_the_stack_with_no_layer": -0.553}, "r2SCAN": {"vacuum_step_hafnia_less_silica_eV": -0.232, "slab_gap_eV": 3.053, "highest_filled_state_shares": {"Si": 0.0, "O": 0.95, "Hf": 0.05, "Li": 0.0, "Mo": 0.0}, "lowest_empty_state_shares": {"Si": 0.01, "O": 0.43, "Hf": 0.02, "Li": 0.01, "Mo": 0.53}, "threshold_shift_V": -1.789, "largest_force_left_eV_per_angstrom": 0.082, "dopants": {"Li": {"effective_coordination_number": 3.02, "oxygen_bond_angstrom": 1.922, "share_of_its_oxygens_on_Si": 0.4, "share_of_its_oxygens_on_Hf": 0.5}, "Mo": {"effective_coordination_number": 3.64, "oxygen_bond_angstrom": 1.763, "share_of_its_oxygens_on_Si": 0.25, "share_of_its_oxygens_on_Hf": 0.38}}, "Si_O_Si_bridges": 45, "oxygens_on_one_Si": 7, "O_O_bonds": 0}, "structure_from_the_learned_potentials": {"cell_angstrom": [10.5, 10.5, 28.0], "elements": "Si O O Si O O Si O O O O O O O O O O O Si Si O Si O O O O Si Si O O Si O O Si Si O Si O Si Si O O O O Si Si O O O O O O O Si Si O O O Si Si Si O O Si O O O Si O O O Si O Hf Hf O Hf O O O Hf O O Hf O O O O O O Hf Hf Hf O O O O Hf O Hf Hf O O Hf Hf O O Hf O Hf Hf O Hf O Hf O Hf O O O O O Hf O O Hf O O O Hf O O O O O O O O O O O Hf O Hf O Li Mo O O O O Mo O O Li Li O Li Li O Li", "tags": "11011001011100100110111101100100010001010000011110010010001101101000101011122212211221222112121122221112122112222112111122112212112121122122111211111111111111111", "positions_angstrom": [[2.909, 9.675, 10.929], [3.388, 6.618, 9.676], [6.627, 9.704, 5.232], [9.233, 1.984, 11.521], [5.085, 3.213, 12.162], [6.718, 4.893, 7.426], [4.509, 2.993, 8.139], [5.886, 2.938, 8.999], [7.6, 8.615, 7.523], [8.166, 0.736, 11.377], [4.379, 5.905, 12.057], [0.508, 7.471, 10.318], [5.556, 5.339, 5.088], [1.045, 4.351, 5.749], [4.041, 9.85, 9.749], [8.348, 3.036, 8.089], [1.243, 9.675, 5.363], [7.535, 4.771, 9.978], [0.392, 5.968, 10.87], [0.204, 8.68, 6.139], [3.119, 8.242, 11.647], [7.761, 9.023, 14.458], [3.308, 0.362, 12.005], [9.088, 6.756, 8.384], [4.457, 6.346, 7.208], [7.336, 9.568, 12.941], [3.184, 6.636, 11.301], [7.862, 9.688, 6.308], [9.864, 2.401, 6.052], [0.402, 4.742, 9.872], [4.021, 10.445, 8.248], [7.293, 3.114, 5.64], [2.915, 6.08, 5.115], [0.893, 3.179, 9.721], [3.371, 5.82, 8.271], [4.822, 3.277, 6.559], [7.117, 3.914, 8.669], [8.526, 3.354, 11.969], [1.555, 5.878, 6.005], [8.198, 4.848, 11.466], [3.652, 4.265, 8.688], [3.831, 10.454, 5.128], [1.917, 5.953, 7.586], [3.85, 1.557, 8.338], [6.113, 4.17, 6.087], [8.891, 10.298, 12.671], [9.244, 9.258, 9.656], [7.144, 5.455, 12.543], [5.793, 3.795, 14.77], [1.891, 1.73, 5.981], [5.171, 9.845, 7.267], [9.108, 9.978, 14.392], [8.015, 0.734, 6.797], [0.844, 2.901, 6.485], [7.296, 6.096, 14.056], [9.223, 9.119, 5.63], [2.683, 10.059, 7.413], [0.941, 3.118, 8.099], [0.031, 8.983, 10.614], [9.237, 8.304, 8.336], [2.395, 0.167, 5.926], [1.773, 5.898, 11.789], [9.924, 9.187, 12.085], [8.362, 2.306, 6.618], [1.387, 9.879, 10.435], [4.749, 7.971, 5.209], [0.517, 7.113, 5.747], [4.431, 6.442, 5.594], [9.495, 5.803, 11.695], [0.293, 8.938, 7.746], [10.129, 2.222, 10.234], [5.069, 9.499, 5.668], [9.858, 7.485, 19.231], [0.035, 2.23, 18.359], [2.391, 4.712, 19.182], [3.641, 9.123, 21.092], [4.759, 7.374, 21.381], [6.124, 0.371, 22.853], [4.192, 9.436, 14.316], [3.64, 5.628, 21.093], [4.756, 0.373, 21.378], [1.797, 3.092, 18.275], [1.467, 0.213, 14.476], [7.422, 9.117, 22.482], [3.641, 2.125, 21.091], [4.402, 4.152, 19.19], [8.892, 5.62, 21.093], [6.168, 2.117, 20.895], [8.566, 0.367, 22.904], [4.651, 9.063, 17.152], [6.291, 10.288, 17.458], [2.174, 9.121, 22.486], [8.914, 5.714, 18.692], [3.317, 3.875, 22.905], [9.423, 3.034, 16.76], [7.264, 4.498, 17.819], [8.566, 3.866, 22.903], [4.756, 3.876, 21.379], [8.571, 7.369, 22.91], [7.419, 2.116, 22.479], [4.72, 7.727, 15.579], [0.788, 5.893, 14.836], [0.4, 3.115, 14.51], [2.171, 2.124, 22.481], [3.54, 9.014, 18.81], [0.875, 3.874, 22.855], [8.893, 9.117, 21.092], [5.741, 5.731, 18.532], [8.133, 7.453, 14.28], [10.01, 7.369, 21.384], [10.006, 3.868, 21.38], [0.922, 9.112, 20.902], [7.422, 5.618, 22.482], [10.16, 0.509, 19.33], [10.157, 9.341, 18.098], [3.323, 7.376, 22.912], [7.174, 3.154, 16.14], [7.302, 6.907, 18.799], [5.725, 6.416, 14.279], [2.148, 2.82, 10.562], [6.17, 9.115, 20.898], [6.129, 7.369, 22.855], [10.032, 1.406, 15.088], [3.272, 4.269, 13.888], [6.125, 3.872, 22.853], [2.171, 5.624, 22.485], [1.736, 8.891, 18.07], [0.918, 2.117, 20.897], [3.846, 1.655, 14.586], [9.986, 4.591, 15.454], [6.169, 5.619, 20.897], [9.862, 3.962, 19.304], [0.919, 5.618, 20.899], [6.239, 1.743, 17.218], [8.092, 1.897, 14.959], [3.317, 0.375, 22.903], [8.891, 2.116, 21.089], [4.773, 0.169, 19.118], [0.88, 7.368, 22.86], [0.876, 0.373, 22.854], [10.215, 8.388, 16.407], [1.193, 7.083, 16.434], [4.478, 7.332, 19.317], [10.007, 0.368, 21.38], [10.082, 5.721, 17.115], [7.614, 8.569, 19.591], [3.129, 0.279, 13.929], [9.896, 1.207, 12.835], [0.041, 0.7, 16.898], [2.843, 7.518, 15.467], [5.08, 6.258, 16.828], [4.862, 4.473, 13.33], [8.072, 4.972, 14.959], [2.185, 6.036, 17.906], [7.407, 6.688, 7.721], [6.445, 0.038, 11.597], [6.664, 9.232, 15.61], [3.524, 2.338, 11.447], [1.565, 4.772, 13.513], [7.992, 9.721, 18.146], [5.175, 2.192, 18.89]]}, "structure_after_r2SCAN": {"cell_angstrom": [10.5, 10.5, 28.0], "elements": "Si O O Si O O Si O O O O O O O O O O O Si Si O Si O O O O Si Si O O Si O O Si Si O Si O Si Si O O O O Si Si O O O O O O O Si Si O O O Si Si Si O O Si O O O Si O O O Si O Hf Hf O Hf O O O Hf O O Hf O O O O O O Hf Hf Hf O O O O Hf O Hf Hf O O Hf Hf O O Hf O Hf Hf O Hf O Hf O Hf O O O O O Hf O O Hf O O O Hf O O O O O O O O O O O Hf O Hf O Li Mo O O O O Mo O O Li Li O Li Li O Li", "tags": "11011001011100100110111101100100010001010000011110010010001101101000101011122212211221222112121122221112122112222112111122112212112121122122111211111111111111111", "positions_angstrom": [[2.876, 9.699, 10.93], [3.39, 6.615, 9.679], [6.627, 9.704, 5.232], [9.21, 2.044, 11.553], [4.988, 3.292, 12.266], [6.718, 4.893, 7.426], [4.509, 2.993, 8.139], [5.888, 2.937, 8.994], [7.6, 8.615, 7.523], [8.175, 0.778, 11.392], [4.372, 5.968, 12.096], [0.476, 7.506, 10.35], [5.556, 5.339, 5.088], [1.045, 4.351, 5.749], [4.005, 9.853, 9.746], [8.348, 3.036, 8.089], [1.243, 9.675, 5.363], [7.519, 4.784, 9.98], [0.397, 5.992, 10.871], [0.204, 8.68, 6.139], [3.085, 8.264, 11.64], [7.754, 9.115, 14.525], [3.258, 0.38, 12.014], [9.096, 6.761, 8.388], [4.457, 6.346, 7.208], [7.328, 9.68, 13.015], [3.179, 6.659, 11.308], [7.862, 9.688, 6.308], [9.864, 2.401, 6.052], [0.459, 4.794, 9.839], [4.021, 10.445, 8.248], [7.293, 3.114, 5.64], [2.915, 6.08, 5.115], [0.895, 3.215, 9.722], [3.371, 5.82, 8.271], [4.822, 3.277, 6.559], [7.117, 3.914, 8.669], [8.447, 3.385, 12.001], [1.555, 5.878, 6.005], [8.166, 4.882, 11.482], [3.652, 4.265, 8.688], [3.831, 10.454, 5.128], [1.917, 5.953, 7.586], [3.85, 1.557, 8.338], [6.113, 4.17, 6.087], [8.892, 10.368, 12.722], [9.232, 9.273, 9.651], [7.139, 5.553, 12.545], [5.762, 3.875, 14.84], [1.891, 1.73, 5.981], [5.171, 9.845, 7.267], [9.12, 10.047, 14.436], [8.015, 0.734, 6.797], [0.844, 2.901, 6.485], [7.272, 6.183, 14.067], [9.223, 9.119, 5.63], [2.683, 10.059, 7.413], [0.941, 3.118, 8.099], [0.0, 9.019, 10.638], [9.241, 8.309, 8.342], [2.395, 0.167, 5.926], [1.767, 5.928, 11.798], [9.902, 9.247, 12.106], [8.362, 2.306, 6.618], [1.355, 9.911, 10.432], [4.749, 7.971, 5.209], [0.517, 7.113, 5.747], [4.431, 6.442, 5.594], [9.503, 5.781, 11.683], [0.293, 8.938, 7.746], [10.104, 2.318, 10.27], [5.069, 9.499, 5.668], [9.77, 7.557, 19.296], [-0.058, 2.306, 18.435], [2.308, 4.797, 19.262], [3.522, 9.191, 21.158], [4.64, 7.442, 21.447], [6.005, 0.44, 22.919], [4.158, 9.521, 14.373], [3.521, 5.696, 21.159], [4.638, 0.441, 21.444], [1.69, 3.186, 18.36], [1.427, 0.293, 14.518], [7.303, 9.185, 22.548], [3.522, 2.194, 21.157], [4.319, 4.229, 19.254], [8.773, 5.688, 21.159], [6.049, 2.186, 20.961], [8.447, 0.435, 22.97], [4.589, 9.125, 17.2], [6.222, 10.357, 17.523], [2.055, 9.19, 22.552], [8.823, 5.783, 18.762], [3.198, 3.943, 22.971], [9.33, 3.102, 16.808], [7.198, 4.58, 17.864], [8.447, 3.934, 22.968], [4.637, 3.944, 21.445], [8.452, 7.437, 22.976], [7.3, 2.185, 22.545], [4.662, 7.794, 15.632], [0.708, 6.013, 14.902], [0.348, 3.213, 14.584], [2.052, 2.192, 22.547], [3.479, 9.081, 18.86], [0.756, 3.942, 22.921], [8.774, 9.185, 21.158], [5.661, 5.798, 18.591], [8.096, 7.546, 14.286], [9.891, 7.437, 21.45], [9.887, 3.937, 21.445], [0.803, 9.18, 20.968], [7.302, 5.686, 22.548], [10.051, 0.588, 19.395], [10.079, 9.404, 18.196], [3.204, 7.444, 22.978], [7.146, 3.202, 16.203], [7.208, 6.97, 18.899], [5.697, 6.474, 14.311], [2.15, 2.823, 10.546], [6.051, 9.183, 20.964], [6.01, 7.437, 22.921], [9.989, 1.495, 15.158], [3.23, 4.44, 14.039], [6.006, 3.94, 22.919], [2.052, 5.692, 22.551], [1.664, 8.936, 18.128], [0.799, 2.185, 20.963], [3.779, 1.751, 14.53], [9.938, 4.693, 15.536], [6.05, 5.687, 20.963], [9.726, 4.015, 19.37], [0.8, 5.686, 20.965], [6.204, 1.813, 17.275], [8.038, 1.941, 14.995], [3.198, 0.443, 22.969], [8.772, 2.184, 21.155], [4.699, 0.236, 19.171], [0.761, 7.436, 22.926], [0.756, 0.442, 22.92], [10.113, 8.463, 16.497], [1.122, 7.185, 16.522], [4.385, 7.397, 19.375], [9.888, 0.436, 21.446], [10.037, 5.791, 17.206], [7.499, 8.642, 19.673], [3.078, 0.337, 13.938], [9.881, 1.288, 12.872], [-0.024, 0.786, 16.968], [2.79, 7.597, 15.546], [5.032, 6.343, 16.878], [4.808, 4.565, 13.43], [8.046, 5.062, 14.967], [2.121, 6.109, 17.979], [7.402, 6.692, 7.768], [6.437, 0.18, 11.733], [6.656, 9.316, 15.676], [3.485, 2.384, 11.522], [1.507, 4.897, 13.612], [7.904, 9.793, 18.231], [5.129, 2.261, 18.962]]}, "run_times": ["melt and quench of 2 cells with the learned potential PET-MAD, 64 runs (161 atoms): 2,026 to 5,312 s each on 4 vCPUs (AMD EPYC, Intel Xeon).", "r²SCAN relaxation, 128 runs (161 atoms): 101 to 1,311 s each on 16 vCPUs (AMD EPYC, Intel Xeon).", "HSE06 single point, 4 runs (161 atoms): 416 to 1,036 s each on 16 vCPUs (AMD EPYC, Intel Xeon)."]}